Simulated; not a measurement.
{"fragment": "cyclo[C(CH2CH3)CH2CH2CH2CH2]", "formula": "C7H13", "face": "CoAl(110)", "about": "Part of a network of reactions for the thermal atomic layer deposition of CoAl on itself. The slab was cut from the crystal at rev-vdW-DF2's lattice (a = 2.839 Å), and is 6.2 Å thick, with its lowest 50% of atoms held and Al and Co outermost. It's the face that NiAl and RhAl have lowest in rev-vdW-DF2, and its surface energy is 5% above that of CoAl's own lowest, (210), at the middle of the film's range of chemical potentials. In rev-vdW-DF2's tests of this slab with Cl, CO and an adatom, a finer k-mesh than the energies' moved an energy of adsorption by up to 0.02 eV (0.8%), a wider cell (where the site was the same) by 0.006 eV (0.3%), and more held layers by 0.04 eV (1.9%), where the percentages are of those energies' mean size. The clean slab has no moment in rev-vdW-DF2, but r²SCAN+rVV10 has a magnetic state that is 41 meV an atom lower, which isn't used.", "method": "Plane-wave PAW DFT. rev-vdW-DF2 made the structures and vibrations, from starts that learned potentials proposed, and r²SCAN+rVV10, optB88-vdW and RPBE are single points on those structures. optB88-vdW is close kin to rev-vdW-DF2, so their agreement shows little, and RPBE has no dispersion, so it binds large fragments too weakly. A star marks what is adsorbed. Each fragment is alone in its cell on a clean face, where a film that grows is crowded and rough. Energies are electronic, with no zero-point energy unless they say so. The slab is Al32Co32, with its lowest 32 atoms held, in a cell of 0.91 nm² by 25 Å, with a dipole correction. Its k-mesh is 2×2 shifted for structures and 3×3 shifted for energies, which are extrapolated from a Gaussian smearing of 0.2 eV. Each energy had a search for lower electronic states. rev-vdW-DF2's also tested for a magnet, and the other methods have spin only where it found one. Free molecules and solids were relaxed in rev-vdW-DF2 too, in cells and meshes of their own, and each method has one cutoff for them and the slab. Atoms count as bonded within 1.22 times the sum of their covalent radii plus 0.1 Å, and hollows of different stacking aren't told apart. Wavenumbers are with the slab held still, so by the reduced mass the stretch of a bond to one of its atoms is too low, by up to about half where that atom is much the lighter.", "search": "The learned potential PET-MAD relaxed 112 starts, which were made by docking it at random sites. It then tried 96 changes to the lowest. Another learned potential relaxed 144 more starts. DFT relaxed 5 of the proposed structures.", "known_errors": ["Against 9 binding energies of H, O and small molecules on Ru, Rh and Ir, derived from measurements, the mean absolute error was 0.33 eV (29% of the mean size) in rev-vdW-DF2, 0.49 (43%) in r²SCAN+rVV10, 0.33 (29%) in optB88-vdW and 0.29 (25%) in RPBE. In rev-vdW-DF2, all of them were too strong. RPBE's error is mostly that of NH₃ and two alkanes, which it binds too weakly or not at all. In rev-vdW-DF2, 7 differences between them of over 0.2 eV (0.61 on average) were 25% off, and 100% had the right sign. So rev-vdW-DF2 missed our pass mark (0.2 eV and 25%, with differences under 50% off and 85% right in sign). Trends between faces are barely tested. No measured case had a halogen, a precursor or a large ligand, or was on Mo or a compound.", "A random 75 early fragments were searched again, about three times as hard and from another seed. In rev-vdW-DF2 that found a state over 0.1 eV lower (3% of a mean formation energy) in 6 of them, by at most 0.8 eV. The larger ones among them had had about 50 to 65 starts on PET-MAD, where later ones have 112."], "first_starts_that_became_something_else_on_PET-MAD": {"cyclo[C(CH2CH3)CH2CH2CH2CH]* + H*": 14, "cyclo[C(CHCH3)CH2CH2CH2CH2]* + H*": 2}, "formation_energy_eV": {"reaction": "7 CH4(g) → cyclo[C(CH2CH3)CH2CH2CH2CH2]* + 7.5 H2(g)", "rev-vdW-DF2": 5.0, "r²SCAN+rVV10": 5.58, "optB88-vdW": 5.0, "RPBE": 7.4, "range": "2.40 eV, 42% of their mean size (0.58 eV without RPBE)", "signs": "agree"}, "in_rev-vdW-DF2": {"bonded": "C to 1 Co", "bonds_to_the_slab_Å": {"C8–Co(s)": [2.11]}, "own_bonds_Å": {"C1–C5": 1.52, "C5–C8": 1.55, "C8–C9": 1.55, "C9–C12": 1.56, "C12–C15": 1.55, "C8–C18": 1.55, "C15–C18": 1.54}, "bader_charge_e": -0.33, "bader_charges_e": {"C1": 0.01, "C5": 0.04, "C8": -0.16, "C9": 0.01, "C12": 0.03, "C15": 0.03, "C18": 0.02}, "work_function_eV": {"clean": 5.0, "with_it": 4.21}, "d_band_centre_of_the_bonded_atoms_when_clean_eV": -0.72, "largest_move_of_a_slab_atom_Å": 0.2, "wavenumbers_cm-1": "49 55 62 134 142 162 176 191 216 296 324 375 441 600 660 725 756 767 794 866 876 901 936 987 990 1001 1030 1039 1096 1139 1159 1184 1214 1232 1238 1267 1278 1281 1293 1316 1325 1376 1394 1419 1428 1436 1454 2455 2688 2808 2866 2886 2933 2951 2957 2963 2968 2983 3002 3009", "poses_and_their_eV_above_it_on_the_structures_mesh": [["C to 1 Co", 0.0], ["C to 1 Co; H to 1 Co", 0.03], ["H to 1 Co; C to 1 Co", 0.08]], "structure_Å": "C1 0.00 0.00 2.95; H2 -0.10 -0.47 1.94; H3 0.71 -0.62 3.51; H4 -0.99 -0.08 3.43; C5 0.44 1.45 2.85; H6 -0.37 2.07 2.43; H7 0.56 1.82 3.89; C8 1.76 1.75 2.08; C9 2.19 3.19 2.46; H10 1.34 3.90 2.46; H11 2.96 3.61 1.73; C12 2.90 3.12 3.84; H13 3.84 3.69 3.82; H14 2.27 3.57 4.63; C15 3.16 1.62 4.10; H16 4.17 1.42 4.47; H17 2.46 1.22 4.86; C18 2.91 0.94 2.74; H19 3.85 1.03 2.16; H20 2.71 -0.14 2.80; Co(s) 1.50 1.57 -0.01"}, "doubts": ["Some of these results are doubtful; see the notes after them."], "notes_on_the_results": {"doubts": ["In DFT 2 of its 5 starts didn't stay whole, and the lowest of those became cyclo[C(CH2CH3)CH2CH2CH2CH]* + H*, so this minimum may be a high and short-lived one, whose energy is no guide to how strongly the face binds it."]}, "run_times": ["a search for a fragment's poses with the learned potential PET-MAD (84 atoms): 434 s on 16 vCPUs (AMD EPYC).", "relaxations with a learned potential, and not DFT (84 atoms): 16 s on one shared H100.", "rev-vdW-DF2 relaxation of a slab, 6 runs (64 to 84 atoms): 17 to 510 s each on 16 vCPUs (AMD EPYC, Intel Xeon).", "rev-vdW-DF2 single point on a slab, with a search for lower electronic states, 3 runs (64 to 84 atoms): 11 to 426 s each on 16 vCPUs (AMD EPYC, Intel Xeon).", "r²SCAN+rVV10 single point on a slab, with a search for lower electronic states, 2 runs (64 to 84 atoms): 66 to 125 s each on 16 vCPUs (AMD EPYC).", "optB88-vdW single point on a slab, with a search for lower electronic states, 2 runs (64 to 84 atoms): 23 to 47 s each on 16 vCPUs (AMD EPYC, Intel Xeon).", "RPBE single point on a slab, with a search for lower electronic states, 2 runs (64 to 84 atoms): 18 to 23 s each on 16 vCPUs (AMD EPYC).", "rev-vdW-DF2 force constants of an adsorbate by finite differences in the DFT code, 4 runs (84 atoms): 254 to 424 s each on 16 vCPUs (AMD EPYC, Intel Xeon)."]}